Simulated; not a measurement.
{"formula": "YZn3Ga2", "space_group": "Immm", "property": "electric field gradients and quadrupole couplings", "method": {"name": "r²SCAN", "program": "dft", "known_error": "In our tests on 74 crystals, 83 quadrupole couplings of various elements lay typically 10% from the measured ones, and within 25% four times in five, though small ones can be far off."}, "notes": ["The gradients are for atoms at rest. Vzz is the tensor's principal value of largest size. A coupling is the size of eQVzz/h, for the isotope's tabulated quadrupole moment Q (Stone, IAEA, INDC(NDS)-0833, 2021). A site's number counts its element's sites in the structure's order."], "caution": "Some of these results are doubtful; see the notes after them.", "values": {"sites": {"Y": {"Vzz_1e21_V_per_m2": 4.64, "asymmetry": 0.77}, "Zn1": {"Vzz_1e21_V_per_m2": -6.13, "asymmetry": 0.32, "isotope": "67Zn", "quadrupole_coupling_size_MHz": 18.1, "highest_NQR_line_MHz": 5.32}, "Zn2": {"Vzz_1e21_V_per_m2": -3.91, "asymmetry": 0.94, "isotope": "67Zn", "quadrupole_coupling_size_MHz": 11.5, "highest_NQR_line_MHz": 3.08}, "Ga1": {"Vzz_1e21_V_per_m2": -1.82, "asymmetry": 0.52, "Vzz_axis": "along a", "isotope": "69Ga", "quadrupole_coupling_size_MHz": 7.54, "highest_NQR_line_MHz": 3.94}, "Ga2": {"Vzz_1e21_V_per_m2": -3.71, "asymmetry": 0.98, "isotope": "69Ga", "quadrupole_coupling_size_MHz": 15.3, "highest_NQR_line_MHz": 8.81}}}, "structure": {"cell": {"a": 4.293, "b": 7.457, "c": 13.334}, "sites": [["Y", "4i", 0, 0, 0.1345], ["Zn", "4g", 0, 0.3387, 0], ["Zn", "8l", 0, 0.2026, 0.3276], ["Ga", "4h", 0, 0.336, 0.5], ["Ga", "4j", 0.5, 0, 0.3146]], "relaxed_in": "r²SCAN", "starting_structure": "a calculated one from the Alexandria database"}, "ground_state": {"method": "r²SCAN", "program": "dft", "energy_above_hull_meV_per_atom": 92, "magnetic_order": "none"}, "notes_on_the_results": {"notes": ["By Löwdin's projections, Ga1's p orbital along the axis of Vzz holds 1.08 electrons, and the two across it 1.00 each on average; Ga2's p orbital along the axis of Vzz holds 1.12 electrons, and the two across it 1.06 each on average. These counts move charge from anions to cations, so they compare only between sites with like neighbours, and to about 0.03 electron. In our tests an imbalance of under 0.2 electron followed the gradient poorly.", "At Y, Zn1 and Zn2, a coarser mesh of k-points may change the gradient by up to a quarter, or by 0.04 × 10²¹ V/m² where it is small.", "Where the asymmetry is near 1, Vzz's sign and axis say little."]}, "run_times": {"this_property": ["r²SCAN single point with electric field gradients, 2 runs (12 atoms): 19 s (960 k-points) and 19 s (480 k-points) on 16 vCPUs (Intel Xeon).", "r²SCAN single point (12 atoms, 480 k-points): 23 s on 16 vCPUs (Intel Xeon).", "Together these used 16 vCPU-minutes."]}}